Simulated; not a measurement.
{"formula": "BiGaO3", "space_group": "Pmc2_1", "property": "band gap", "method": {"name": "HSE06, without phonons or spin–orbit coupling, but for the values that name the coupling", "program": "dft", "known_error": "In our tests on 56 compounds of Tl, Pb or Bi, HSE06 without spin–orbit coupling missed the measured gap by 0.5 eV on average, and was usually too wide."}, "notes": ["HSE06's band edges were sought on its k-mesh, at points where the ground state's bands lie at or near their edges, and where its own levels pointed to a narrower gap. So a place that symmetry doesn't fix is usually taken from those bands, and is only rough.", "The change that spin–orbit coupling makes to the gap is from HSE06 made self-consistent with it.", "In our tests on 16 gaps under 4 eV, HSE06 with the coupling was 0.2 eV narrower than measured on average, and it can be 1 eV narrower in an ionic crystal.", "Coordinates of k are in the reciprocal axes of the conventional cell."], "caution": "The crystal's structure or ground state is in some doubt; see the notes after the results.", "structure": {"cell": {"a": 3.641, "b": 5.855, "c": 6.032}, "sites": [["Bi", "2a", 0, 0.1735, 0], ["Ga", "2b", 0.5, 0.3084, 0.4327], ["O", "2a", 0, 0.2294, 0.3598], ["O", "2b", 0.5, 0.0381, 0.6175], ["O", "2b", 0.5, 0.4377, 0.1147]], "relaxed_in": "r²SCAN", "starting_structure": "a calculated one from the Alexandria database"}, "values": {"band_gap_eV": 3.65, "gap_type": "indirect", "valence_top_at": "zone-boundary point k = (0.5, 0, 0)", "conduction_bottom_at": "near k = (0, 0.48, 0.38)", "least_direct_gap_eV": 3.92, "least_direct_gap_at": "near k = (0, 0.5, 0.37)", "band_gap_with_spin_orbit_eV": 3.37, "least_direct_gap_with_spin_orbit_eV": 3.63}, "ground_state": {"method": "r²SCAN", "program": "dft", "energy_above_hull_meV_per_atom": 42, "band_gap_eV": 3.01, "band_gap_with_spin_orbit_eV": 2.72, "magnetic_order": "none"}, "notes_on_the_results": {"notes": ["The remaining notes are on the crystal's structure and ground state.", "Another structure of this formula, a measured one (COD 4002370) in space group Pcca, lies 26 meV per atom below the crystal."]}, "run_times": {"this_property": ["HSE06 single point with band energies, 2 runs (10 atoms): 13 s (54 k-points, bands at 6 k-points) and 18 s (45 k-points, bands at 5 k-points) on 16 vCPUs (AMD EPYC).", "HSE06+SOC single point with band energies (10 atoms, 45 k-points, bands at 5 k-points): 2.0 min on 16 vCPUs (AMD EPYC).", "Together these used 41 vCPU-minutes."]}}